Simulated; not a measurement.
{"formula": "Ge", "space_group": "Fd-3m", "property": "point defect", "of": {"defect": "interstitial W"}, "method": {"name": "HSE06 supercell at one k-point, with the atoms relaxed from where r²SCAN left them after a search in PBEsol, and corrected for its size, with r²SCAN's changes of energy in a larger supercell of 128 atoms", "program": "VASP 6.6.1, with our DFT code for the band gap and the permittivities, our DFT code for the step to the valence-band top, and pydefect 0.10.1 for the correction", "known_error": "Twelve levels of V to Ni in five semiconductors, none an oxide or halide, lay 0.2 eV too near the valence band on average and up to 0.75; those tests had no larger supercell, no relaxation in the hybrid and no 4d or 5d guest. This method failed a later check on impurities in Ge, which was that check's only host with a gap under 1 eV. It missed 9 of 19 measured levels, and we allowed at most a fifth. With each missed one put at a band edge, it was off by 31% of the gap on average, and a guess of mid-gap by 24%. That leaves out 11 more, which it hadn't settled or hadn't been run for. Any check of this hybrid's levels against measurement, here or in the notes, used r²SCAN's step from the supercell's highest filled level to the valence-band top. None was repeated with the hybrid's own step, which is used here. That step is calculated in our DFT code, and is taken to be the same in VASP."}, "notes": ["Each charge's spin was chosen at a k-point that splits degenerate levels, and in PBEsol unless another came close there, so a higher one may be the true one. Only its likeliest places were calculated, so a lower one may have been missed. Only the nearest neighbours are listed, so longer bonds may be left out.", "Spin–orbit coupling is left out, though it is strong in the 5d shell of W, so any level or spin that involves that shell is less sure."], "caution": "Some of these results are doubtful; see the notes after them.", "structure": {"origin_choice": 2, "cell": {"a": 5.673}, "sites": [["Ge", "8a", 0.125, 0.125, 0.125]], "relaxed_in": "r²SCAN", "starting_structure": "a measured one from the Crystallography Open Database"}, "values": {"host_band_gap_eV": 0.77, "stable_charges": [2, 1, 0], "transition_levels": [{"charges": "+2/+1", "above_valence_band_eV": 0.04, "below_conduction_band_eV": 0.72}, {"charges": "+1/0", "above_valence_band_eV": 0.41, "below_conduction_band_eV": 0.36}], "capture_of_a_carrier": {"charge_before": 0, "captures": "hole", "zero_phonon_line_eV": 0.41, "relaxation_energy_eV": 0.47, "mean_phonon_energy_meV": null, "huang_rhys_factor": null, "classical_barrier_to_nonradiative_capture_eV": null, "emission_peak_if_radiative_eV": null, "emission_width_at_300_K_eV": null}}, "ground_state": {"method": "r²SCAN", "program": "our DFT code", "energy_above_hull_meV_per_atom": 0, "magnetic_order": "none"}, "notes_on_the_results": {"notes": ["Charges from +4 to −4 were calculated, in a supercell of 54 atoms whose images lie 12.0 Å apart. There, at one mean-value k-point, away from Γ, VASP relaxed 23 defect structures with PBEsol, and then, with r²SCAN, the best at each charge that the defect held. A relaxation stops, often at its first step in the second functional, once it is predicted to gain under 4 meV more in the first or 8 meV in the second, and that gain is counted. One that runs out of steps may have up to 50 meV left. The size correction (after Kumagai and Oba) uses a static permittivity of 17.5. Across a direct gap of only 0.37 eV that permittivity may be too large, and so the correction too small.", "VASP then relaxed the perfect cell and nine of the defect's structures in HSE06, on the same lattice. The perfect cell's atoms hardly moved. The valence-band top is the perfect cell's highest level, moved by HSE06's own step from its k-point to the true top, and the gap of 0.8 eV is HSE06's by our DFT code. The step from the perfect cell's highest filled level to the valence-band top is 0.30 eV, by two HSE06 runs in our DFT code on r²SCAN's structures: the perfect supercell at its one k-point, and the crystal's own cell on a k-mesh. Having only one k-point shifts that level, usually downwards through the exact exchange, and counting the step from it cancels that error.", "With r²SCAN, VASP also relaxed the states that are stable or nearly so in a larger supercell, of 128 atoms whose images lie 16.0 Å apart, and corrected them likewise. That changed their energies by +0.03 eV at +2, +0.08 eV at +1 and +0.22 eV at 0. HSE06 wasn't run in that cell, and its energies at those charges are given the same changes. A still larger cell might move a level by up to as much again, either way.", "As the Fermi level rises through the gap, the defect's charge goes from +2 to +1, then 0. (+2/+1) lies 0.04 eV above the valence-band top and 0.72 eV below the conduction-band bottom. (+1/0) lies 0.41 eV above the valence-band top and 0.36 eV below the conduction-band bottom. No negative state was found to be stable in the gap (though the crossing (0/−1) lies only 0.41 eV inside the conduction band).", "Counting from the valence-band top, the study from r²SCAN's energies, in the same gap, has (+1/0) at 0.36 eV.", "At a charge of +2, with two unpaired electrons and 66% of the atoms' spin on one W, it has 10 Ge at 2.49 to 2.94 Å. At a charge of +1, with one unpaired electron and 68% of the atoms' spin on one W, it has 10 Ge at 2.46 to 2.93 Å. At a charge of 0, it has 9 Ge at 2.44 to 2.95 Å, and 2 Ge atoms have moved 0.7 to 0.8 Å away from it.", "At a charge of −2 it can rearrange, but the best such structure that was found misses being stable by 0.47 eV where it comes nearest: it has 9 Ge at 2.48 to 2.95 Å, and one Ge atom has moved 1.3 Å off its site.", "The defect's own relaxation in HSE06 gained 0.01 eV at +4, 0.00 eV at +3, 0.01 eV at +2, 0.01 eV at +1, 0.01 eV at 0, 0.02 eV at −1, 0.02 eV at −2, 0.02 eV at −3 and 0.02 eV at −4.", "At a charge of 0 the defect can capture a hole from the valence-band top, which frees 0.41 eV. The atoms then move, and give 0.47 eV to phonons, which is more than that, so it gives off no light. By the forces that set off that motion, the phonons' mean energy is 13 meV, and so the Huang–Rhys factor is 36. The two states' parabolas cross 0.00 eV up, which is the classical barrier to capture without light. Any error in HSE06's gap passes into these energies. The atoms' path between the two charges isn't known, so the phonons' energy, the Huang–Rhys factor and the barrier can't be trusted. This isn't the light of a transition within W's own d or f shells, which wasn't calculated. In our one test, HSE06 put the emission of C in GaN 0.6 eV too low.", "Where W has a partly filled d or f shell, its levels are less sure, since its starting structures and spins come from semilocal functionals, and a hybrid too can misplace such a shell. That near the valence-band top, and at so high a charge, (+2/+1) may not lie in the gap at all, given the error of the correction for the cell's size.", "The functionals r²SCAN, HSE06 and DD-RSH-CAM agree that this defect can turn positive (a donor level), but not on its charges: in r²SCAN it is stable at a charge of +1 and 0; in HSE06 and DD-RSH-CAM at +2, +1 and 0. A level counts here however deep it is, and needn't dope the crystal. Of the levels that can be compared, (+1/0) differs most: r²SCAN, HSE06 and DD-RSH-CAM put it 47%, 53% and 67% of the way up their gaps, and differ by 20% of the gap. These results aren't independent: each hybrid starts from r²SCAN's structures and spins and tries no other charge, and r²SCAN takes HSE06's band edges.", "The remaining notes are on the crystal's structure and ground state.", "In r²SCAN, a gap as narrow as this crystal's is often half the real one, or less."]}, "run_times": {"this_property": ["Our DFT code, r²SCAN single point (2 atoms, 6×6×6 k-mesh): 4 s on 4 vCPUs (Intel Xeon).", "Our DFT code, HSE06 single point with band energies (2 atoms, 7×7×7 k-mesh, bands at 3 k-points): 10 s on 16 vCPUs (AMD EPYC).", "Our DFT code, r²SCAN single point with band energies (2 atoms, 7×7×7 k-mesh, bands at 4 k-points): 5 s on 4 vCPUs (Intel Xeon).", "Our DFT code, r²SCAN DFPT Γ-point phonons, permittivity and Born charges with their ground state (2 atoms, 9×9×9 k-mesh, further k-points of its own for the field's response): 20 s on 4 vCPUs (Intel Xeon).", "pydefect, finite-size charge corrections, 41 runs: 2 to 3 s each on 4 vCPUs, summing to 87 s.", "Our DFT code, HSE06 single point of the perfect supercell for the step to the valence-band top (54 atoms, 1 k-point): 22 s on 16 vCPUs (Intel Xeon).", "Our DFT code, HSE06 single point with band edges for the step to the valence-band top (2 atoms, 576 k-points): 7 s on 16 vCPUs (Intel Xeon).", "Its runs, timed or not, include those on the perfect crystal, and the semilocal search for the defect's structures."]}}